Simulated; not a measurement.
{"formula": "InAs3O9", "space_group": "Cc", "property": "electronic permittivity and Born charges", "method": {"name": "HSE06 perturbation theory, with the ions held, on the structure from r²SCAN", "program": "dft", "known_error": "In our tests of HSE06 on 19 crystals without moments, the electronic permittivity was typically 2% from the measured one, and at worst 35% too low."}, "notes": ["The indices and the reflectance, at normal incidence, hold well below the gap and above the vibrations, and the polarisability is by Clausius and Mossotti's relation. A single permittivity is a mean over directions, and the single index and the reflectance follow from the mean electronic permittivity. The principal indices are listed lowest first, and the birefringence is their spread.", "Tensors have x along a and y in the plane of a and b, and a Born tensor is that of the atom at its site's listed position, with a row for each direction of the field. An element's sites are numbered in the structure's order.", "The structure's stability wasn't tested in HSE06.", "The remaining notes are on the crystal's structure and ground state.", "The gap in r²SCAN is typically 20 to 30% too narrow, by our tests."], "structure": {"cell": {"a": 14.085, "b": 6.863, "c": 10.037, "beta": 128.02}, "sites": [["In", "4a", 0, 0.2338, 0], ["As", "4a", 0.1374, 0.4209, 0.8239], ["As", "4a", 0.2591, 0.0596, 0.7786], ["As", "4a", 0.3616, 0.393, 0.6772], ["O", "4a", 0.0302, 0.3335, 0.8267], ["O", "4a", 0.0985, 0.4853, 0.1458], ["O", "4a", 0.1301, -0.0002, 0.0969], ["O", "4a", 0.2202, 0.4024, 0.4793], ["O", "4a", 0.2457, 0.2408, 0.8896], ["O", "4a", 0.3417, 0.1062, 0.423], ["O", "4a", 0.3522, 0.161, 0.7378], ["O", "4a", 0.3628, 0.4449, 0.2987], ["O", "4a", 0.4773, 0.3903, 0.6751]], "relaxed_in": "r²SCAN", "starting_structure": "a calculated one from the Alexandria database"}, "values": {"electronic_permittivity": 2.88, "refractive_index": 1.7, "principal_refractive_indices": [1.682, 1.702, 1.708], "birefringence": 0.026, "reflectance_below_the_gap": 0.067, "electronic_polarisability_Å3_per_formula_unit": 17.6, "electronic_permittivity_tensor": [[2.91, 0, -0.02], [0, 2.9, 0], [-0.02, 0, 2.84]], "born_charges_e": [{"site": "In", "mean": 3.78, "tensor": [[3.85, 0, -0.63], [-0.18, 3.82, 0.03], [0.64, 0.14, 3.66]]}, {"site": "As1", "mean": 3.67, "tensor": [[3.79, -0.05, 0.59], [-0.08, 3.61, -0.31], [-0.62, 0.68, 3.62]]}, {"site": "As2", "mean": 3.7, "tensor": [[3.79, -0.42, 0.19], [0.55, 4.1, 0.37], [-0.24, -0.22, 3.21]]}, {"site": "As3", "mean": 3.72, "tensor": [[3.53, 0.9, 0], [-0.62, 3.67, -0.35], [-0.23, 0.2, 3.97]]}, {"site": "O1", "mean": -1.59, "tensor": [[-2.28, -0.53, 0.43], [-0.45, -1.22, 0.19], [0.48, 0.12, -1.26]]}, {"site": "O2", "mean": -1.57, "tensor": [[-1.17, -0.06, -0.03], [0.11, -1.63, -0.74], [0.16, -0.73, -1.92]]}, {"site": "O3", "mean": -1.59, "tensor": [[-1.48, 0.41, -0.6], [0.55, -1.62, 0.68], [-0.49, 0.44, -1.67]]}, {"site": "O4", "mean": -1.8, "tensor": [[-1.19, 0.2, -0.56], [0.38, -1.39, 0.89], [-0.57, 0.81, -2.83]]}, {"site": "O5", "mean": -1.78, "tensor": [[-1.92, 1.19, 0.15], [1.08, -2.34, -0.23], [0.36, -0.38, -1.09]]}, {"site": "O6", "mean": -1.59, "tensor": [[-1.44, -0.44, -0.34], [-0.42, -1.83, -0.62], [-0.42, -0.55, -1.49]]}, {"site": "O7", "mean": -1.8, "tensor": [[-2.01, -1.1, 0.36], [-1.05, -2.28, 0.43], [0.45, 0.5, -1.1]]}, {"site": "O8", "mean": -1.57, "tensor": [[-1.19, 0.13, 0.03], [-0.15, -1.69, 0.71], [0.12, 0.76, -1.81]]}, {"site": "O9", "mean": -1.58, "tensor": [[-2.27, 0.22, 0.43], [0.39, -1.19, -0.17], [0.36, -0.19, -1.28]]}]}, "ground_state": {"method": "r²SCAN", "program": "dft", "energy_above_hull_meV_per_atom": 22, "magnetic_order": "none"}, "run_times": {"this_property": ["HSE06 single point (26 atoms, 12 k-points): 38 s on 16 vCPUs (Intel Xeon).", "HSE06 DFPT permittivity and Born charges with their ground state (26 atoms, 12 k-points, further k-points of its own for the field's response): 85 s on 16 vCPUs (AMD EPYC).", "Together these used 33 vCPU-minutes."]}}